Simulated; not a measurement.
{"formula": "CsGeI3", "space_group": "R3m", "property": "relaxed structure and ground state", "method": {"name": "PBEsol", "program": "VASP 6.6.1", "in_general": "The crystal is relaxed with density functional theory in VASP, a plane-wave PAW code, using PBEsol, a GGA functional, with spin. DFT starts from a learned potential's guess (PET-MAD or PET-OMat) where that lies near the starting structure, and from the starting structure too where the guess goes far. A few collinear magnetic orders are tried wherever a moment survives, and the relaxation keeps the starting symmetry unless such an order lowers it. All this is at 0 K, for perfectly ordered crystals, without zero-point energy, spin–orbit coupling, a Hubbard U or long-range dispersion forces. VASP gives the energies, forces and stresses, and our own optimiser moves the atoms and the cell, with the stress corrected for the finite cutoff.", "caveats": ["Spin–orbit coupling, which is left out, may narrow this gap. In our tests on 207 iodides, pooled over methods from PBE and r²SCAN to hybrids and G₀W₀, it took 0.2 eV off the gap in the median, and up to 0.5."]}, "values": {"volume_Å3_per_atom": 40.76, "density_g_per_cm3": 4.78, "formation_energy_eV_per_atom": -0.834, "band_gap_eV": 0.54, "least_direct_gap_eV": 0.56, "magnetic_order": "none"}, "structure": {"cell": {"a": 8.262, "c": 10.343}, "sites": [["Cs", "3a", 0, 0, 0], ["Ge", "3a", 0, 0, 0.4746], ["I", "9b", 0.1671, 0.8329, 0.3365]], "relaxed_in": "PBEsol", "starting_structure": "a measured one from the Crystallography Open Database", "before_relaxation": {"space_group": "R3m", "cell": {"a": 8.358, "c": 10.61}, "sites": [["Cs", "3a", 0, 0, 0], ["Ge", "3a", 0, 0, 0.4706], ["I", "9b", 0.1639, 0.8361, 0.3391]]}}, "measured": ["Measured at an unlisted temperature: a = 8.358 Å and c = 10.610 Å (Stoumpos et al., Journal of the American Chemical Society, 2015; COD 4123710). The relaxed volume is 4.7% smaller. In the measured cell, the relaxed fractional coordinates put every atom within 0.06 Å of its measured place."], "notes_on_the_results": {"notes": ["Relaxed CsGeI₃: space group R3m, 5 atoms in the primitive cell, 40.76 Å³ per atom, 4.78 g/cm³", "Neighbours: Cs has 12 I (6 at 4.13, 3 at 4.16 and 3 at 4.22 Å) [CsI₁₂ cuboctahedron]. Ge has 6 I (3 at 2.79 and 3 at 3.12 Å). I has 2 Ge at 2.79 and 3.12 Å (171° apart) and 4 Cs (2 at 4.13, 1 at 4.16 and 1 at 4.22 Å).", "DFT ends in this structure from a learned potential's guess, which lay near the starting structure.", "Formation energy: −0.834 eV per atom, from bcc Cs (space group Im-3m), Ge (space group Fd-3m) and solid I₂ (space group Cmce).", "Magnetism: no moments survive from a start with parallel spins.", "Band gap (PBEsol): 0.54 eV, indirect, from the zone-boundary point k = (0, 0, 1.5) to a point near k = (0.02, 0.95, 0.5). At their nearest, the two edges' k-points lie 0.04 Å⁻¹ apart. The least direct gap is 0.56 eV, at the zone-boundary point k = (0, 0, 1.5). Spin–orbit coupling, which is left out, may narrow this gap. In our tests on 207 iodides, pooled over methods from PBE and r²SCAN to hybrids and G₀W₀, it took 0.2 eV off the gap in the median, and up to 0.5. Here k is in the reciprocal axes of the conventional cell."]}, "run_times": {"this_calculation": ["VASP, PBEsol single point (5 atoms, 3×3×3 k-mesh, spin-polarised, light settings): 56 s on 16 vCPUs (Intel Xeon).", "The learned potential PET-OMat, finite-difference Hessian to precondition DFT's relaxation, 4 runs (5 atoms): 9 to 13 s each on 4 vCPUs (AMD EPYC), summing to 45 s.", "VASP, PBEsol relaxation, 4 runs (5 atoms): from 42 s (54 k-points, 4 steps) to 2.2 min (32 k-points, 10 steps) on 16 vCPUs, summing to 6.0 min.", "VASP, PBEsol single point with band energies, 4 runs (5 atoms, 54 k-points): from 17 s (bands at 19 k-points) to 38 s (bands at 96 k-points) on 16 vCPUs, summing to 91 s.", "Together these used 2.3 vCPU-hours."]}}